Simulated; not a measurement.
{"material": "amorphous SiO₂/largely crystalline HfO₂ with an oxide layer of Th", "family": "dipole layers between amorphous silica and largely crystalline hafnia", "design": {"dopant": "Th", "codopant": null, "share": 50}, "added_cations_1e14_per_cm2": {"Th": 7.26}, "method": "Learned potentials made this structure. NEP89 quenched the two films, and PET-MAD relaxed them, and then, with every mass set to 25 u, melted the middle of the stack at 5000 K, held it at 3200 K for 4.5 ps, cooled it to 1400 K in 9 ps and then to 100 K, and relaxed it. r²SCAN at 500 eV (PAW, Γ point, dipole correction) then relaxed it for up to 12 steps, towards 0.12 eV/Å. Atoms tagged 0 stayed where the potentials put them, and those tagged 2 moved as one body. The undoped stacks' and crystalline oxides' values were calculated beforehand in the DFT code, with the same PAW files. A threshold shift is the vacuum step of a blank, which is the same stack with a layer of HfO₂, less this stack's.", "check_against_measurements": "This method missed its check: for six elements, differences between mean shifts were 0.32 V off, where 0.25 was allowed and predicting no change gives 0.44. That supports a large change's direction, and not its size. The other quantities are unchecked. No measured shift was compared for Th.", "limits": "There is no silicon channel, gate metal or fixed charge, and the layer was put at the interface by hand. The potentials have no explicit long-range electrostatics. PET-MAD's energies favour large dipoles more than r²SCAN's do, so it probably exaggerates differences between layers. The slab's free faces can set its gap. The melt's height is fixed by an assumed volume for each oxide, which the added thickness mostly repeats.", "note": "This is one small glass. Its step scatters from glass to glass by 0.6 to 1.2 V, depending on the layer, so only the mean of many is a prediction. A state's shares are as the DFT code divides it among the atoms, and another division would give other shares.", "zero_of_the_shifts": "The blank only adds HfO₂ to HfO₂, which should shift nothing, yet its vacuum step lies 0.26 ± 0.05 V from that of the stack with no layer, for an unknown cause. So the zero of these shifts is unsure by about that much, and those from the blank were mostly more negative than the measured ones.", "threshold_shift_of_all_cells_V": {"mean": -0.469, "standard_error": 0.066, "cells": 127, "mean_from_the_stack_with_no_layer": -0.197}, "r2SCAN": {"vacuum_step_hafnia_less_silica_eV": -1.369, "slab_gap_eV": 4.371, "highest_filled_state_shares": {"Si": 0.01, "O": 0.9, "Hf": 0.01, "Th": 0.08}, "lowest_empty_state_shares": {"Si": 0.0, "O": 0.39, "Hf": 0.61, "Th": 0.0}, "threshold_shift_V": -0.497, "largest_force_left_eV_per_angstrom": 0.084, "dopants": {"Th": {"effective_coordination_number": 5.91, "oxygen_bond_angstrom": 2.347, "share_of_its_oxygens_on_Si": 0.47, "share_of_its_oxygens_on_Hf": 0.33}}, "Si_O_Si_bridges": 42, "oxygens_on_one_Si": 12, "O_O_bonds": 0}, "structure_from_the_learned_potentials": {"cell_angstrom": [10.5, 10.5, 30.0], "elements": "Si O O O O Si O Si O O O O O O O O Si O O O O Si Si O Si Si Si Si O O O O O O O O O Si O O O Si Si O O O Si O Si Si Si Si O O Si O O O O O O O Si Si O O Si Si O Si O O O O O O O Hf O O O O O O Hf Hf Hf Hf Hf Hf Hf O O Hf Hf Hf Hf Hf Hf Hf Hf Hf Hf O O O O O Hf O O O Hf O O Hf O O O O O O O O O O O O O Hf O O Hf O O O O O Hf O O O O O O O Th O O Th O O O O Th Th Th O Th O O O O Th O O O Th", "tags": "000001100110010111111111100010001000000110111110011101001001010011111110221112121112121112222121111112212212211121221112221222122211222211122112111111111111111111111111", "positions_angstrom": [[9.438, 1.567, 7.439], [3.667, 6.087, 7.598], [10.252, 8.343, 5.819], [7.912, 2.169, 7.592], [0.241, 3.894, 8.72], [10.108, 9.846, 11.587], [5.786, 1.813, 14.442], [0.986, 3.529, 7.347], [6.335, 0.138, 7.353], [6.156, 5.85, 12.034], [7.231, 8.319, 14.264], [3.45, 8.221, 9.122], [4.907, 9.695, 5.462], [0.642, 2.539, 11.181], [9.073, 8.654, 8.318], [3.993, 0.499, 11.121], [0.973, 5.327, 12.533], [3.957, 3.024, 10.901], [0.078, 5.426, 11.164], [2.174, 6.728, 16.175], [9.33, 7.113, 14.535], [6.229, 7.11, 11.027], [3.381, 3.483, 12.358], [3.694, 8.63, 19.079], [9.914, 4.803, 9.81], [6.342, 1.71, 7.709], [2.511, 9.424, 8.532], [1.383, 8.343, 6.022], [1.258, 6.632, 13.451], [2.467, 2.821, 7.469], [5.47, 8.047, 7.402], [5.261, 2.635, 6.893], [6.904, 4.857, 14.351], [9.355, 0.16, 6.658], [1.267, 4.969, 6.673], [10.402, 2.577, 6.583], [9.43, 6.233, 9.059], [3.481, 10.419, 5.873], [10.253, 1.352, 8.833], [1.945, 10.163, 9.813], [5.385, 6.702, 9.689], [2.72, 5.62, 6.352], [6.787, 1.526, 13.184], [8.963, 3.467, 10.237], [5.712, 1.734, 9.25], [5.74, 8.339, 11.976], [2.605, 10.13, 11.315], [7.583, 8.795, 6.073], [6.082, 9.27, 6.538], [4.976, 1.778, 10.701], [6.097, 9.136, 13.359], [9.073, 7.725, 9.629], [2.229, 6.995, 5.588], [9.326, 0.744, 11.135], [9.071, 9.065, 6.729], [2.196, 9.582, 5.303], [2.927, 8.801, 12.116], [1.453, 8.596, 7.628], [3.56, 4.339, 5.685], [7.707, 7.546, 10.485], [3.37, 10.364, 7.514], [10.108, 8.582, 10.581], [4.518, 7.212, 8.411], [3.714, 2.834, 6.372], [9.435, 9.33, 12.945], [0.234, 4.346, 13.639], [8.878, 8.649, 14.303], [5.62, 5.294, 13.482], [6.933, 10.437, 12.961], [9.917, 2.075, 10.265], [6.181, 2.012, 11.764], [3.457, 1.497, 5.442], [0.289, 9.81, 22.67], [3.793, 2.036, 22.878], [3.703, 3.554, 18.88], [0.32, 3.3, 19.106], [6.945, 0.988, 19.521], [7.292, 0.564, 24.259], [5.532, 3.455, 20.922], [7.287, 9.809, 22.672], [5.375, 1.94, 17.061], [6.007, 4.572, 16.777], [0.429, 6.094, 18.905], [5.539, 6.97, 24.69], [7.297, 4.793, 20.468], [3.791, 0.562, 24.258], [9.011, 2.099, 19.277], [7.436, 9.896, 20.57], [2.003, 7.332, 19.409], [2.04, 8.401, 23.155], [9.04, 3.154, 23.174], [9.038, 4.528, 24.644], [2.041, 1.714, 24.694], [9.088, 7.282, 19.122], [5.54, 8.4, 23.154], [0.26, 9.985, 20.534], [2.069, 2.067, 19.305], [5.529, 2.341, 19.001], [5.567, 7.467, 19.167], [3.786, 4.78, 20.558], [3.659, 9.922, 20.595], [7.289, 5.82, 24.269], [3.789, 5.821, 24.268], [5.544, 8.94, 20.936], [9.039, 6.969, 24.69], [5.538, 9.775, 24.622], [2.971, 3.57, 15.832], [2.038, 4.528, 24.643], [5.541, 3.152, 23.175], [4.769, 6.359, 14.439], [9.109, 8.597, 20.95], [4.142, 1.088, 19.701], [0.289, 5.82, 24.268], [1.956, 0.619, 20.751], [3.788, 4.56, 22.689], [0.291, 0.564, 24.258], [0.264, 0.842, 18.953], [8.852, 4.597, 16.16], [9.302, 9.63, 15.491], [0.289, 4.562, 22.688], [5.54, 4.528, 24.643], [7.29, 4.562, 22.688], [0.377, 8.692, 18.911], [0.29, 2.039, 22.879], [9.043, 9.773, 24.623], [2.039, 6.97, 24.688], [2.041, 5.934, 20.867], [3.79, 7.284, 22.873], [0.289, 7.283, 22.871], [9.04, 8.399, 23.155], [9.062, 5.891, 20.64], [8.997, 3.411, 21.0], [2.042, 3.152, 23.175], [9.041, 1.712, 24.696], [7.29, 7.283, 22.872], [7.292, 2.038, 22.88], [4.619, 4.054, 13.23], [8.857, 1.647, 17.283], [0.302, 4.731, 20.536], [5.543, 1.713, 24.697], [2.041, 9.775, 24.623], [2.112, 3.405, 21.013], [1.969, 8.607, 21.028], [3.785, 9.809, 22.67], [1.088, 10.478, 12.069], [0.781, 1.689, 15.301], [7.244, 6.425, 16.135], [5.387, 7.23, 17.183], [4.807, 9.434, 14.256], [3.916, 5.266, 16.769], [7.352, 8.63, 19.018], [3.644, 6.144, 18.92], [7.302, 6.156, 18.821], [7.378, 3.436, 18.918], [2.975, 8.07, 14.228], [3.531, 1.507, 15.483], [7.34, 2.852, 15.976], [2.67, 2.295, 13.239], [0.154, 5.794, 15.71], [9.21, 7.117, 17.119], [2.19, 9.828, 15.383], [5.529, 6.012, 20.638], [2.39, 1.254, 17.48], [0.375, 0.085, 16.764], [8.227, 2.123, 13.695], [9.088, 0.64, 20.754], [2.389, 4.72, 12.066], [0.181, 2.082, 13.314]]}, "structure_after_r2SCAN": {"cell_angstrom": [10.5, 10.5, 30.0], "elements": "Si O O O O Si O Si O O O O O O O O Si O O O O Si Si O Si Si Si Si O O O O O O O O O Si O O O Si Si O O O Si O Si Si Si Si O O Si O O O O O O O Si Si O O Si Si O Si O O O O O O O Hf O O O O O O Hf Hf Hf Hf Hf Hf Hf O O Hf Hf Hf Hf Hf Hf Hf Hf Hf Hf O O O O O Hf O O O Hf O O Hf O O O O O O O O O O O O O Hf O O Hf O O O O O Hf O O O O O O O Th O O Th O O O O Th Th Th O Th O O O O Th O O O Th", "tags": "000001100110010111111111100010001000000110111110011101001001010011111110221112121112121112222121111112212212211121221112221222122211222211122112111111111111111111111111", "positions_angstrom": [[9.438, 1.567, 7.439], [3.667, 6.087, 7.598], [10.252, 8.343, 5.819], [7.912, 2.169, 7.592], [0.241, 3.894, 8.72], [10.208, 9.846, 11.532], [5.924, 1.755, 14.327], [0.986, 3.529, 7.347], [6.335, 0.138, 7.353], [6.264, 5.773, 11.917], [7.348, 8.309, 14.154], [3.45, 8.221, 9.122], [4.907, 9.695, 5.462], [0.754, 2.545, 11.108], [9.073, 8.654, 8.318], [4.073, 0.516, 11.131], [1.087, 5.356, 12.484], [4.026, 3.045, 10.82], [0.167, 5.462, 11.133], [2.359, 6.675, 16.159], [9.425, 7.003, 14.406], [6.287, 7.08, 10.976], [3.46, 3.488, 12.279], [3.877, 8.553, 18.853], [9.943, 4.82, 9.817], [6.342, 1.71, 7.709], [2.511, 9.424, 8.532], [1.383, 8.343, 6.022], [1.4, 6.651, 13.406], [2.467, 2.821, 7.469], [5.47, 8.047, 7.402], [5.261, 2.635, 6.893], [7.062, 4.758, 14.197], [9.355, 0.16, 6.658], [1.267, 4.969, 6.673], [10.402, 2.577, 6.583], [9.43, 6.233, 9.059], [3.481, 10.419, 5.873], [10.253, 1.352, 8.833], [2.001, 10.214, 9.805], [5.421, 6.695, 9.653], [2.72, 5.62, 6.352], [6.906, 1.488, 13.06], [9.017, 3.485, 10.283], [5.737, 1.72, 9.226], [5.758, 8.262, 11.959], [2.685, 10.14, 11.298], [7.583, 8.795, 6.073], [6.082, 9.27, 6.538], [5.037, 1.791, 10.676], [6.208, 9.129, 13.265], [9.119, 7.734, 9.624], [2.229, 6.995, 5.588], [9.424, 0.758, 11.137], [9.071, 9.065, 6.729], [2.196, 9.582, 5.303], [3.02, 8.793, 12.06], [1.453, 8.596, 7.628], [3.56, 4.339, 5.685], [7.755, 7.585, 10.481], [3.37, 10.364, 7.514], [10.208, 8.591, 10.512], [4.518, 7.212, 8.411], [3.714, 2.834, 6.372], [9.521, 9.263, 12.849], [0.381, 4.357, 13.584], [9.008, 8.548, 14.192], [5.765, 5.214, 13.368], [7.022, 10.405, 12.755], [9.98, 2.1, 10.256], [6.28, 2.059, 11.686], [3.457, 1.497, 5.442], [0.489, 9.701, 22.461], [3.993, 1.927, 22.669], [3.888, 3.468, 18.699], [0.529, 3.206, 18.898], [7.137, 0.893, 19.35], [7.492, 0.455, 24.05], [5.728, 3.351, 20.734], [7.488, 9.701, 22.463], [5.548, 1.849, 16.909], [6.197, 4.5, 16.63], [0.62, 5.98, 18.677], [5.74, 6.862, 24.481], [7.494, 4.693, 20.265], [3.991, 0.454, 24.049], [9.193, 1.982, 19.107], [7.626, 9.787, 20.361], [2.204, 7.23, 19.156], [2.24, 8.292, 22.946], [9.241, 3.046, 22.965], [9.239, 4.42, 24.435], [2.242, 1.605, 24.485], [9.272, 7.184, 18.95], [5.741, 8.292, 22.945], [0.46, 9.874, 20.338], [2.267, 1.959, 19.135], [5.71, 2.239, 18.836], [5.758, 7.364, 18.99], [3.984, 4.688, 20.371], [3.849, 9.808, 20.385], [7.49, 5.712, 24.06], [3.99, 5.712, 24.06], [5.737, 8.821, 20.728], [9.24, 6.861, 24.481], [5.739, 9.666, 24.412], [3.05, 3.504, 15.749], [2.238, 4.42, 24.434], [5.742, 3.044, 22.966], [4.964, 6.301, 14.339], [9.307, 8.482, 20.75], [4.334, 0.999, 19.551], [0.49, 5.711, 24.059], [2.154, 0.502, 20.573], [3.988, 4.452, 22.48], [0.491, 0.455, 24.049], [0.453, 0.758, 18.807], [9.004, 4.516, 16.035], [9.451, 9.51, 15.384], [0.489, 4.453, 22.479], [5.74, 4.42, 24.434], [7.491, 4.454, 22.479], [0.572, 8.602, 18.693], [0.491, 1.93, 22.67], [9.243, 9.664, 24.414], [2.239, 6.861, 24.479], [2.226, 5.837, 20.637], [3.991, 7.175, 22.664], [0.489, 7.175, 22.662], [9.241, 8.291, 22.946], [9.272, 5.777, 20.446], [9.204, 3.299, 20.8], [2.242, 3.044, 22.966], [9.241, 1.604, 24.487], [7.49, 7.175, 22.663], [7.492, 1.93, 22.671], [4.714, 4.009, 13.162], [9.056, 1.53, 17.122], [0.508, 4.627, 20.318], [5.743, 1.604, 24.488], [2.242, 9.667, 24.414], [2.309, 3.303, 20.824], [2.168, 8.485, 20.807], [3.986, 9.7, 22.461], [1.174, 10.466, 12.061], [0.966, 1.564, 15.173], [7.405, 6.348, 15.961], [5.573, 7.14, 17.018], [4.949, 9.466, 14.195], [4.095, 5.151, 16.629], [7.56, 8.543, 18.804], [3.887, 6.061, 18.771], [7.492, 6.071, 18.665], [7.566, 3.336, 18.722], [3.164, 8.02, 14.157], [3.656, 1.429, 15.335], [7.516, 2.766, 15.86], [2.761, 2.286, 13.134], [0.323, 5.709, 15.67], [9.392, 7.034, 16.956], [2.355, 9.747, 15.285], [5.737, 5.905, 20.477], [2.579, 1.112, 17.343], [0.538, -0.028, 16.635], [8.353, 2.052, 13.593], [9.276, 0.515, 20.571], [2.502, 4.754, 12.002], [0.281, 2.093, 13.242]]}, "run_times": ["melt and quench of 2 cells with the learned potential PET-MAD, 64 runs (168 atoms): 2,776 to 5,001 s each on 4 vCPUs (AMD EPYC, Intel Xeon).", "r²SCAN relaxation, 127 runs (168 atoms): 162 to 802 s each on 16 vCPUs (AMD EPYC, Intel Xeon).", "HSE06 single point, 4 runs (168 atoms): 509 to 933 s each on 16 vCPUs (AMD EPYC, Intel Xeon)."]}